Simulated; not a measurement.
{"formula": "Zn4Se3S", "space_group": "P-43m", "property": "band gap's change with temperature", "method": {"name": "the non-adiabatic theory of Allen, Heine and Cardona, with r²SCAN's electrons and harmonic phonons from displaced atoms in a supercell, and a learned potential's thermal expansion", "program": "VASP 6.6.1, with our DFT code for the Born charges, the electronic permittivity and the expansion's effect on the gap; UPET 0.3.1 for the learned potentials; phonopy 4.13.0 to test the phonons; and our own scripts for the force constants, the longest polar waves, Fröhlich's estimate and the expansion", "known_error": "In our tests on tetrahedral group IV, III–V and II–VI semiconductors, 12 slopes near 300 K were typically 12% off measurement, mostly too gentle, and 15 zero-point shifts 40% off (most against the values in Miglio et al., arXiv:2011.12765), mostly too large in size, but other crystals may err far more: in LiH the method missed nearly all of the gap's measured fall from 0 to 300 K."}, "notes": ["Each shift, and each change of the cell, is from the static crystal, whose atoms are at rest. A band edge's shift is positive upward in energy. The edges' wave vectors are the ground state's, and a real or warm crystal may order its valleys otherwise. Excitons, spin–orbit coupling and the phonons' anharmonicity are left out.", "The thermal expansion is by the quasi-harmonic approximation to first order, in the learned potential PET-OMAD, on a structure that the potential relaxed and DFT didn't. Its strains are put on the cell that is given, and DFT gives their effect on the gap.", "Such potentials' expansions are typically 10 to 20% off measurement, and sometimes far more.", "The phonons were calculated in one supercell, of 64 atoms and with one wave vector for its electrons, and interpolated to a mesh of 16×16×16, with a correction for longer polar waves.", "The interpolation has the atoms' dipoles but not their quadrupoles, which overstates the piezoelectric coupling to sound, and can steepen the gap's fall by a few hundredths of a meV/K.", "Fröhlich's binding, αħω, is what the field of the polar phonons alone would give a carrier at its band edge, and is only for comparison. Its mass is the square of the mean of √m over directions and over the edge's bands, a polar phonon's energy from the edge.", "The gap at 300 K is the ground state's gap plus the shift, so it has that gap's error.", "The remaining notes are on the crystal's structure and ground state.", "The gap in r²SCAN is typically 20 to 30% too narrow, by our tests."], "structure": {"cell": {"a": 5.597}, "sites": [["Zn", "4e", 0.2436, 0.2436, 0.2436], ["Se", "3c", 0, 0.5, 0.5], ["S", "1a", 0, 0, 0]], "relaxed_in": "r²SCAN", "starting_structure": "an ordered model of a disordered alloy, made by putting other elements into a structure from the Materials Project or the Crystallography Open Database and relaxing it with the learned potential PET-OMat"}, "values": {"slope_at_300_K_meV_per_K": -0.43, "zero_point_shift_meV": -90, "shift_at_300_K_meV": -176, "change_from_0_to_300_K_meV": -86, "band_gap_at_300_K_in_r²SCAN_eV": 1.83, "by_vibrations_at_a_fixed_lattice": {"slope_at_300_K_meV_per_K": -0.34, "zero_point_shift_meV": -70, "shift_at_300_K_meV": -141}, "by_thermal_expansion": {"slope_at_300_K_meV_per_K": -0.09, "zero_point_shift_meV": -19, "shift_at_300_K_meV": -35}, "valence_edge_at_a_fixed_lattice": {"at": "Γ", "slope_at_300_K_meV_per_K": 0.16, "zero_point_shift_meV": 39, "shift_at_300_K_meV": 71}, "conduction_edge_at_a_fixed_lattice": {"at": "Γ", "slope_at_300_K_meV_per_K": -0.18, "zero_point_shift_meV": -31, "shift_at_300_K_meV": -71}, "frohlich_coupling": {"hole": 0.91, "electron": 0.42}, "frohlich_binding_meV": {"hole": 31, "electron": 14}, "frohlich_mass_m_e": {"hole": 0.67, "electron": 0.14}, "mean_electronic_permittivity": 6.2, "mean_static_permittivity": 9.3, "mean_polar_phonon_meV": 33, "mean_phonon_meV": 21, "rms_displacement_along_one_axis_pm": {"S": {"0 K": 5.0, "300 K": 9.2}, "Zn": {"0 K": 4.8, "300 K": 10.9}, "Se": {"0 K": 4.1, "300 K": 9.3}}, "volume_change_in_a_learned_potential_percent": {"0 K": 0.46, "300 K": 0.83}}, "ground_state": {"method": "r²SCAN", "program": "our DFT code", "energy_above_hull_meV_per_atom": 7, "band_gap_eV": 2.01, "magnetic_order": "none"}, "notes_on_the_results": {"notes": ["A second learned potential, PET-MAD, gives its own expansion, likewise of a structure that it relaxed, which moves the gap by −20 meV at 0 K and −40 meV at 300 K, with a slope of −0.109 meV/K.", "Halving that mesh moves the shifts at 0 and 300 K by 13 and 6 meV, and the slope by 0.03 meV/K.", "In VASP's runs for the vibrations, the gap between the wave vectors of the ground state's edges is 2.01 eV before any shift."]}, "run_times": {"this_property": ["Our DFT code, r²SCAN single point, 8 runs (8 atoms): from 7 s (5×5×5 k-mesh) to 10 s (256 k-points) on 4 vCPUs (AMD EPYC), summing to 69 s.", "Our DFT code, r²SCAN DFPT permittivity and Born charges with their ground state (8 atoms, 5×5×5 k-mesh, 5×5×5 k-mesh for the density and further k-points of its own for the field's response): 40 s on 4 vCPUs (Intel Xeon).", "The learned potential PET-OMAD, relaxation, and quasi-harmonic phonons in supercells (8-atom unit cell): 67 s on 4 vCPUs (AMD EPYC).", "Our DFT code, r²SCAN single point with band energies, 7 runs (8 atoms, 54 k-points): from 8 s (bands at 18 k-points) to 11 s (bands at 26 k-points) on 4 vCPUs (AMD EPYC), summing to 66 s.", "The learned potential PET-MAD, relaxation, and quasi-harmonic phonons in supercells (8-atom unit cell): 78 s on 4 vCPUs (AMD EPYC)."]}}